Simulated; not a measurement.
{"film": "amorphous InGaZnO₄", "defect": "two H in an oxygen vacancy", "series": "Pairs of H in oxygen vacancies in amorphous InGaZnO₄, from site to site", "method": "Plane-wave PAW DFT in our DFT code, at the one k-point (¼, ¼, ¼) and at the film's own fixed lattice. r²SCAN found the structures, with the middle of a smooth cutoff at 330 eV in the searches and then at 540 eV. HSE06, DD-PBE0 and HISS are single points at those structures, at 510 eV. DD-PBE0 has 1/ε∞ = 0.276 of exact exchange, by the film's calculated ε∞, and HISS is a double range-separated hybrid. An even number of electrons was relaxed without spin, and then tested for a lower magnetic state in r²SCAN, but in the hybrids only at saddles with a narrow gap. \"HSE06, relaxed\" is no single point, but has each structure converged again in HSE06. At each charge DFT relaxed starting structures about the site, and for a full shell that stayed there a learned potential proposed more. The lowest form at the site was taken, which needn't be the lowest in the cell. Where hops were searched, it then settled, step by step, into any lower minimum that it reaches with its electrons kept, either over less than 0.2 eV or, if that minimum is no hop away, by a way no higher than its lowest hop. Values are for the settled form unless they say otherwise. At charge 0 only forms with both H on metals were searched, and others may lie lower. At +2, which was searched less widely, the pair is H₂, or one H on metal with a hydroxyl near it. A formation energy has the Fermi level at the conduction edge, counts O from ½O₂ and H from ½H₂ at rest, and has Kumagai and Oba's correction for a charge's images. A level (q/q′) is the Fermi level at which those charges tie. Levels are counted from the same method's conduction edge in the perfect cell, with its atoms at rest, so a negative one is in the gap and a positive one in the band. That edge is at Γ, from a 2×2×2 mesh. Electrons that spread over more than a quarter of the atoms are the band's, and give no value. Atoms' shares and charges, lengths and harmonic wavenumbers are r²SCAN's. A free energy adds the ideal gas and three modes for each atom that comes or goes, and no other change in the film's vibrations or edges. To see whether the glass itself had relaxed, each full shell's form was undone, with any missing O put back in the best of up to 25 holes. A form one hop away wasn't, and may include such a gain. It's the end of one of the lowest few hops, and others may end lower. In, Ga and Zn count as bonded to O within 2.65, 2.35 and 2.5 Å, and to H within 2.45, 2.2 and 2.25. A bond to O is broken or made if it passes that by 0.15 Å on both sides. Coordinates are in Å from the O, the vacant site, the H or the middle of two H.", "film's_making": "The film is modelled by 8 cubic, periodic and stoichiometric cells of 168 atoms, with no surface and no hydrogen of their own. A learned potential cooled each from a melt, at 10 K/ps from 1,900 to 700 K, at no pressure. r²SCAN relaxed the cells to zero pressure, though a cube keeps a shear stress of about 1 GPa, and aged them: it put a vacancy (neutral, and +2) or a proton at each O, or a hydride beside each metal atom, relaxed, undid that and relaxed again, and kept any form that was over 0.04 eV lower with no O–O or metal–metal bond. A wider search can still find lower ones. A sputtered or ALD film isn't made so, and its structure may differ.", "known_errors": "At 34 sites r²SCAN's search was repeated with twice the effort and another seed. Of their 60 forms, 49 kept their energy within 0.05 eV. Seven came out lower, by up to 0.4 eV (about 30% of r²SCAN's gap), and four higher, by up to 0.75. Forms in five compositions were relaxed again in cells eight times as large, in r²SCAN at the lower cutoff and with no new search. Some bare vacancies then gave their electrons to the band, and fell by 0.4 to 1.5 eV (30% of r²SCAN's gap or more), so the small cell can hold forms that a film wouldn't. They were all three neutral ones whose filled level lay within 0.3 eV of the conduction edge, three of 13 from there to 0.7, and seven of nine at +1 within 0.6, but none of 13 deeper forms. With electrons kept at the defect, 39 levels moved by 0.05 eV (root mean square; 4% of that gap), and 81 formation energies by 0.06, but 20 others, in which more than five atoms move over 0.5 Å, by 0.18 (15%). At the same structures, 16 r²SCAN levels differed in VASP by 0.04 eV, and 40 formation energies by 0.07 (root mean squares; 3 and 5% of the gap). From each method's conduction edge, 29 levels lay on average 0.57 eV higher in r²SCAN than in the RPA with G₀W₀'s edge, and 0.40 higher in HSE06 (19 and 14% of G₀W₀'s gap). DD-PBE0's and HISS's differed from the RPA's by 2 and 5% of it (root mean squares), though their gaps are 17% wider.", "lab_check": "We found no measured thermodynamic level or formation energy of this defect in an amorphous film, so those and their trends with composition are unchecked. HSE06's gap of amorphous InGaZnO₄ is 21% under measured ones, and DD-PBE0's and HISS's are 8 to 9% over.", "cell": {"atoms": "In24 Ga24 Zn24 O96", "side_Å": 12.93, "film's_density_g/cm³": 5.84}, "site": "cell 2, site 148 (In2GaZn), an O that was chosen at random, apart from its cell's others, but its defect then led to a lower form of the cell, in which it needn't be a typical one", "that_O_in_the_perfect_film": {"its_metals_(and_how_many_O_each_has)": "Ga at 1.90 Å (5 O), In at 2.17 Å (6 O), Zn at 2.22 Å (5 O), In at 2.23 Å (6 O)", "Bader_charge_e": -1.31, "electron's_potential_energy_over_the_mean_at_O_eV": 0.41, "atoms_within_3.5_Å_xyz": "O 0.00 0.00 0.00; Ga 1.48 0.97 -0.69; In 0.27 -1.62 -1.43; Zn -2.09 0.35 -0.66; In -0.83 -1.15 1.72; O 0.91 0.27 -2.47; O -0.02 -2.70 0.42; O 2.21 1.38 1.00; O -1.58 -0.87 -2.19; O -2.67 -0.48 0.94; O 1.03 2.77 -0.99; O -1.72 2.12 -1.59; O 0.35 -0.26 3.13; Zn -0.88 0.84 -3.01; O 2.40 -2.31 -0.86"}, "cell's_gap_eV": {"r²SCAN": 1.32, "HSE06": 2.46, "DD-PBE0": 3.41, "HISS": 3.36, "HSE06, relaxed": 2.5}, "calculated_static_permittivity_in_the_correction": 13.1, "charges": [{"charge": "+2", "starting_structures": "31, of which 2 went to another place or bonding", "hydrogen_is": "one H on metal and a hydroxyl", "hydrogen": [{"nearest_O_Å": 2.485, "its_metals": "Ga at 1.68 Å (4 O), In at 2.07 Å (5 O)", "other_H_Å": 4.248, "Bader_charge_e": -0.49}, {"nearest_O_Å": 1.009, "next_O_Å": 1.59, "between_those_O_Å": 2.6, "nearest_O's_metals": "Ga at 1.95 Å (5 O), Zn at 2.03 Å (5 O), In at 2.26 Å (5 O)", "other_H_Å": 4.248, "Bader_charge_e": 0.64}], "from_the_chosen_site_Å": 2.24, "film's_change": {"furthest_move": "Zn by 0.61 Å", "move_over_0.5_Å": "2 Zn", "bonds_broken": "1 Zn–O", "bonds_made": "2 Zn–O"}, "atoms_within_3.5_Å_xyz": "O -0.68 0.20 1.30; Zn 0.31 1.83 1.01; H -0.62 0.41 -1.99; H 0.62 -0.41 1.99; In -2.01 -0.82 0.05; O 1.10 1.86 -0.91; O -1.09 -2.06 -1.44; O 1.41 -0.70 2.54; Ga 0.53 1.43 -2.67; Zn 0.77 -2.96 -1.27; O 3.24 -0.33 -0.93; O 2.12 1.87 1.91; Ga -1.96 0.37 2.83", "H's_wavenumbers_cm⁻¹": [2834, 1472, 1149, 1088, 1056, 597], "formation_energy_eV": {"r²SCAN": 1.8, "HSE06": 2.05, "DD-PBE0": 2.86, "HISS": 3.0, "HSE06, relaxed": 2.1}, "of_which_the_images'_correction_in_r²SCAN_eV": 0.4, "to_add_for_a_free_energy_eV": {"for its O, against 0.2 bar of O₂": {"100 °C": -0.39}, "for its H, against 0.05 bar of H₂": {"100 °C": 0.74}, "note": "Those two gases can't be in equilibrium together. In H₂, water sets a far lower potential for O, which wasn't calculated."}}, {"charge": "+1", "starting_structures": "2, of which 1 gave electrons to the conduction band", "hydrogen_is": "two H on metals", "hydrogen": [{"nearest_O_Å": 2.359, "its_metals": "Zn at 1.78 Å (4 O), Zn at 1.84 Å (4 O)", "other_H_Å": 3.11, "Bader_charge_e": -0.22}, {"nearest_O_Å": 2.492, "its_metals": "Ga at 1.68 Å (4 O), In at 2.05 Å (5 O)", "other_H_Å": 3.11, "Bader_charge_e": -0.49}], "from_the_chosen_site_Å": 1.12, "film's_change": {"furthest_move": "In by 0.31 Å"}, "formation_energy_eV": {"r²SCAN": 4.86, "HSE06": 5.28, "DD-PBE0": 5.74, "HISS": 6.02}, "of_which_the_images'_correction_in_r²SCAN_eV": 0.1}, {"charge": "0", "starting_structures": "39, of which 1 went to another place or bonding", "hydrogen_is": "two H on metals", "hydrogen": [{"nearest_O_Å": 2.583, "its_metals": "Zn at 1.71 Å (4 O), Zn at 1.80 Å (4 O)", "other_H_Å": 3.016, "Bader_charge_e": -0.47}, {"nearest_O_Å": 2.486, "its_metals": "Ga at 1.67 Å (4 O), In at 2.03 Å (5 O)", "other_H_Å": 3.016, "Bader_charge_e": -0.48}], "from_the_chosen_site_Å": 1.03, "film's_change": {"furthest_move": "Zn by 0.41 Å"}, "atoms_within_3.5_Å_xyz": "H -1.15 0.84 0.50; H 1.15 -0.84 -0.50; Zn -1.61 -0.20 -0.90; Ga 2.22 0.24 -1.19; In -0.45 -2.04 1.46; O -2.10 -1.56 0.35; O -1.13 1.42 -2.13; Zn -2.42 0.52 1.59; O 0.87 -0.99 2.63; O -0.94 -1.50 -2.36; O 1.63 2.01 -1.42; O 2.82 0.67 0.56; In 0.93 -2.33 -1.85; Ga -0.18 2.89 -1.46; Zn 2.08 0.48 2.51; O 1.52 -0.46 -2.94; O 0.55 -3.32 0.02; Zn -0.31 0.10 -3.42", "H's_wavenumbers_cm⁻¹": [1520, 1267, 1124, 1082, 610, 560], "formation_energy_eV": {"r²SCAN": 3.67, "HSE06": 3.56, "DD-PBE0": 3.57, "HISS": 3.78, "HSE06, relaxed": 3.56}, "to_add_for_a_free_energy_eV": {"for its O, against 0.2 bar of O₂": {"100 °C": -0.39}, "for its H, against 0.05 bar of H₂": {"100 °C": 0.61, "250 °C": 0.85}, "note": "Those two gases can't be in equilibrium together. In H₂, water sets a far lower potential for O, which wasn't calculated."}}], "level_(+2/0)_from_the_conduction_edge_eV": {"r²SCAN": 0.94, "HSE06": 0.75, "DD-PBE0": 0.35, "HISS": 0.39, "HSE06, relaxed": 0.73}, "stable_charge_at_the_conduction_edge,_before_any_hop": {"r²SCAN": "+2", "HSE06": "+2", "DD-PBE0": "+2", "HISS": "+2", "HSE06, relaxed": "+2"}, "those_methods_agree_on_it": true, "notes": ["Adding this defect and undoing it lowered the cell by 0.57 eV in r²SCAN, so the search began again from the lower cell, in which the chosen O may have moved, and all values are counted from that.", "At charge +1, in relaxed HSE06, the electrons lie in the conduction band, so there is no value.", "At charge +1, the program warns of gap_may_close in relaxed HSE06.", "At charge +1, relaxing in HSE06 led to another structure, with a move of 2.1 Å, so that has no value."], "note_on_the_runs": "A run of rough relaxations has up to four, with the time of all and the steps of the longest.", "run_times": ["rough r²SCAN relaxations of a search, in our DFT code, 19 runs (168 to 169 atoms): 65 to 682 s each on 4 vCPUs (AMD EPYC).", "relaxations with a learned potential, and not DFT, 6 runs (169 atoms): 3 to 9 s each on one shared H100.", "rough r²SCAN relaxations of a search, in our DFT code, 58 runs (168 to 169 atoms): 43 to 899 s each on 8 vCPUs (AMD EPYC, Intel Xeon).", "r²SCAN relaxation and single point, in our DFT code, 6 runs (168 to 169 atoms): 148 to 376 s each on 8 vCPUs (AMD EPYC).", "single points in HSE06, DD-PBE0, HISS, with the search for lower states, in our DFT code, 4 runs (168 to 169 atoms): 41 to 101 s each on one H200.", "HSE06 relaxation and single point, in our DFT code, 4 runs (168 to 169 atoms): 22 to 78 s each on one H200.", "r²SCAN force constants by finite differences, in our DFT code, 3 runs (168 to 169 atoms): 247 to 739 s each on 8 vCPUs (AMD EPYC).", "the molecule O₂ in each method, in our DFT code (2 atoms): 231 s on 8 vCPUs (AMD EPYC).", "the molecule H₂ in each method, in our DFT code (2 atoms): 114 s on 8 vCPUs (AMD EPYC).", "single points in r²SCAN, HSE06, DD-PBE0, HISS, with the search for lower states, in our DFT code (168 atoms): 116 s on one H200.", "single points in HSE06, with the search for lower states, in our DFT code (168 atoms): 34 s on one H200."]}